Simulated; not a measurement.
{"series": "Exchange of Et in MEt3 with H2S, in the gas", "what_changes": "the central atom, M", "about": "These values are gathered from the members' own records, and the series may have further members that aren't given here. A pair of members is compared in the methods that have both. The methods disagree on it if two put it in opposite orders, each by more than any stated margin, and it's otherwise too close to tell if one is within that margin. Signs are counted likewise. A percentage is null where the mean size is within the margin. Agreement between methods doesn't show that they're right.", "quantities": [{"quantity": "the reaction's enthalpy at 298 K, in kJ/mol", "methods_and_checks": ["Single points, in Gaussian bases, on PBE0-D3(BJ) structures, with shared vibrational and spin–orbit terms. CCSD(T) is in a triple-zeta basis, with MP2's correction to quadruple zeta. A member may never have been made. The check that follows covers only the members that are marked as within it. On 30 measured exchange enthalpies (nearly all the mean, per ligand, of replacing all of a centre's halides, methyls or hydrides with HF or water), ωB97M-V is off by a mean of 5 kJ/mol (11%), and passes the marks that were set beforehand."], "members": [{"member": "BEt3", "ωB97M-V": -80.3, "PBE0-D3(BJ)": -86.8, "r²SCAN-D4": -88.1, "ωB97M(2)": -85.2, "CCSD(T)": -85.1}, {"member": "AlEt3", "ωB97M-V": -130.9, "PBE0-D3(BJ)": -134.9, "r²SCAN-D4": -137.4, "ωB97M(2)": -133.6, "CCSD(T)": -133.7}, {"member": "GaEt3", "ωB97M-V": -121.8, "PBE0-D3(BJ)": -127.0, "r²SCAN-D4": -129.8, "ωB97M(2)": -124.8, "CCSD(T)": -122.7}, {"member": "InEt3", "ωB97M-V": -136.1, "PBE0-D3(BJ)": -141.1, "r²SCAN-D4": -145.1, "ωB97M(2)": -138.7, "CCSD(T)": -136.4}], "agreement": {"margin": 4.0, "all methods": {"on_each_member's_sign": {"agree": 4, "disagree": 0}, "on_each_pair's_order": {"agree": 5, "disagree": 0, "too_close_to_tell": 1}}, "PBE0-D3(BJ) against ωB97M-V": {"on_each_member's_sign": {"agree": 4, "disagree": 0}, "on_each_pair's_order": {"agree": 6, "disagree": 0}, "mean_difference": -5.18, "mean_absolute_difference_as_percent_of_the_mean_size": 4.4, "mean_absolute_difference_in_changes_between_members_as_percent_of_their_mean_size": 4.4}, "r²SCAN-D4 against ωB97M-V": {"on_each_member's_sign": {"agree": 4, "disagree": 0}, "on_each_pair's_order": {"agree": 6, "disagree": 0}, "mean_difference": -7.83, "mean_absolute_difference_as_percent_of_the_mean_size": 6.7, "mean_absolute_difference_in_changes_between_members_as_percent_of_their_mean_size": 4.4}, "ωB97M(2) against ωB97M-V": {"on_each_member's_sign": {"agree": 4, "disagree": 0}, "on_each_pair's_order": {"agree": 6, "disagree": 0}, "mean_difference": -3.3, "mean_absolute_difference_as_percent_of_the_mean_size": 2.8, "mean_absolute_difference_in_changes_between_members_as_percent_of_their_mean_size": 4.1}, "CCSD(T) against ωB97M-V": {"on_each_member's_sign": {"agree": 4, "disagree": 0}, "on_each_pair's_order": {"agree": 5, "disagree": 0, "too_close_to_tell": 1}, "mean_difference": -2.2, "mean_absolute_difference_as_percent_of_the_mean_size": 1.9, "mean_absolute_difference_in_changes_between_members_as_percent_of_their_mean_size": 8.7}}}, {"quantity": "the saddle point's enthalpy over the separate reactants at 298 K, in kJ/mol", "methods_and_checks": ["Single points, in Gaussian bases, on PBE0-D3(BJ) structures, with shared vibrational and spin–orbit terms. CCSD(T) is in a triple-zeta basis, with MP2's correction to quadruple zeta. A member may never have been made. The check that follows covers only the members that are marked as within it. A check on 9 measured activation energies (of β-hydride elimination from alkyls of B, Al and Ga, and of the decay of SiH4, Si2H6 and GeH4) missed its marks, as only 5 gave a saddle in PBE0. With ωB97M-V added for such saddles, 9 of the same cases give one, and ωB97M-V is off by a mean of 10 kJ/mol (6.3%), and most on Si2H6, whose saddle lies under its products. Its changes between like molecules are 83% off, and too few are clear for a verdict. Any complex of the two reactants isn't calculated here. Where a Lewis acid meets a base such as NH3 or H2O, the barrier from their complex can be higher by 100 kJ/mol or more."], "members": [{"member": "BEt3", "ωB97M-V": 85.8, "PBE0-D3(BJ)": 61.5, "r²SCAN-D4": 62.9, "ωB97M(2)": 83.7, "CCSD(T)": 81.1}, {"member": "AlEt3", "ωB97M-V": 12.5, "PBE0-D3(BJ)": -9.7, "r²SCAN-D4": -14.2, "ωB97M(2)": 15.1, "CCSD(T)": 12.6}, {"member": "GaEt3", "ωB97M-V": 43.8, "PBE0-D3(BJ)": 21.6, "r²SCAN-D4": 15.9, "ωB97M(2)": 43.6, "CCSD(T)": 41.6}, {"member": "InEt3", "ωB97M-V": 31.2, "PBE0-D3(BJ)": 11.9, "r²SCAN-D4": 4.4, "ωB97M(2)": 31.3, "CCSD(T)": 30.0}], "agreement": {"margin": 4.0, "all methods": {"on_each_member's_sign": {"agree": 3, "disagree": 1}, "on_each_pair's_order": {"agree": 6, "disagree": 0}}, "PBE0-D3(BJ) against ωB97M-V": {"on_each_member's_sign": {"agree": 3, "disagree": 1}, "on_each_pair's_order": {"agree": 6, "disagree": 0}, "mean_difference": -22.0, "mean_absolute_difference_as_percent_of_the_mean_size": 50.8, "mean_absolute_difference_in_changes_between_members_as_percent_of_their_mean_size": 6.5}, "r²SCAN-D4 against ωB97M-V": {"on_each_member's_sign": {"agree": 3, "disagree": 1}, "on_each_pair's_order": {"agree": 6, "disagree": 0}, "mean_difference": -26.1, "mean_absolute_difference_as_percent_of_the_mean_size": 60.2, "mean_absolute_difference_in_changes_between_members_as_percent_of_their_mean_size": 6.5}, "ωB97M(2) against ωB97M-V": {"on_each_member's_sign": {"agree": 4, "disagree": 0}, "on_each_pair's_order": {"agree": 6, "disagree": 0}, "mean_difference": 0.1, "mean_absolute_difference_as_percent_of_the_mean_size": 2.9, "mean_absolute_difference_in_changes_between_members_as_percent_of_their_mean_size": 6.2}, "CCSD(T) against ωB97M-V": {"on_each_member's_sign": {"agree": 4, "disagree": 0}, "on_each_pair's_order": {"agree": 6, "disagree": 0}, "mean_difference": -2.0, "mean_absolute_difference_as_percent_of_the_mean_size": 4.7, "mean_absolute_difference_in_changes_between_members_as_percent_of_their_mean_size": 6.6}}}]}